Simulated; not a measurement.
{"formula": "K2LiInAs2", "space_group": "Cmce", "property": "point defect", "of": {"defect": "As vacancy", "site": ["As", "8f", 0, 0.0984, 0.2312]}, "method": {"name": "HSE06 supercell at one k-point, with the atoms held where r²SCAN+rVV10 left them after a search in PBEsol, and corrected for its size", "program": "VASP 6.6.1, with our DFT code for the band gap and the permittivities, and pydefect 0.10.1 for the correction", "known_error": "Seven anion vacancies' levels were 0.5 eV from measured ones on average."}, "notes": ["Charges from +3 to −1 were calculated, in a supercell of 48 atoms whose images lie 11.9 Å apart. There, at one mean-value k-point, away from Γ, VASP relaxed 14 defect structures with PBEsol, and then, with r²SCAN+rVV10, the best at each charge that the defect held. A relaxation stops, often at its first step in the second functional, once it is predicted to gain under 4 meV more in the first or 8 meV in the second, and that gain is counted. One that runs out of steps may have up to 50 meV left. The size correction (after Kumagai and Oba) uses a static permittivity of 9.0 to 14.0 by axis. Of two sites it is on the one that is lowest at a charge of +3, by 0.04 eV in PBEsol. Its other charges were started only there, and on another site its levels may differ.", "The remaining notes are on the crystal's structure and ground state.", "The gap in r²SCAN+rVV10 is typically 20 to 30% too narrow, by our tests."], "caution": "Some of these results are doubtful; see the notes after them.", "values": {"host_band_gap_eV": 1.42, "stable_charges": [1, 0, -1], "further_charges_may_be_stable": true, "transition_levels": [{"charges": "+1/0", "above_valence_band_eV": 1.17, "below_conduction_band_eV": 0.25}, {"charges": "0/-1", "above_valence_band_eV": 1.3, "below_conduction_band_eV": 0.12}]}, "structure": {"cell": {"a": 12.818, "b": 15.461, "c": 6.367}, "sites": [["K", "8e", 0.25, 0.1766, 0.25], ["K", "8f", 0, 0.1741, 0.7263], ["Li", "8d", 0.3805, 0, 0], ["In", "8d", 0.1319, 0, 0], ["As", "8e", 0.25, 0.3987, 0.25], ["As", "8f", 0, 0.0984, 0.2312]], "relaxed_in": "r²SCAN+rVV10", "starting_structure": "a measured one from the Crystallography Open Database"}, "ground_state": {"method": "r²SCAN+rVV10", "program": "our DFT code", "energy_above_hull_meV_per_atom": 0, "magnetic_order": "none"}, "notes_on_the_results": {"notes": ["VASP then ran HSE06 on four of the defect's structures and on the perfect cell, with the atoms held. Those are the states that were stable in r²SCAN or might become so, and the hybrid hasn't tested any other charge. The valence-band top is the perfect cell's highest level, moved by r²SCAN's step from its k-point to the true top, and the gap of 1.4 eV is HSE06's by our DFT code.", "As the Fermi level rises through the gap, the defect's charge seems to go from +1 to 0, then −1. (+1/0) lies 1.17 eV above the valence-band top and 0.25 eV below the conduction-band bottom. (0/−1) lies 1.30 eV above the valence-band top and 0.12 eV below the conduction-band bottom.", "Counting from the valence-band top, the study from r²SCAN+rVV10's energies, in the same gap, has (+1/0) at 1.04 eV; (0/−1) at 1.24 eV.", "At a charge of +1, its 2 nearest In (at first 2.71 Å away) move about 0.15 Å inwards, and its 2 nearest Li (at first 2.75 Å away) move about 0.2 Å outwards. At a charge of 0, with one unpaired electron and 56% of the atoms' spin on two In and two As, its 2 nearest In (at first 2.71 Å away) move about 0.25 Å inwards, and its 2 nearest Li (at first 2.75 Å away) move about 0.15 Å outwards. At a charge of −1, its 2 nearest In (at first 2.71 Å away) move about 0.35 Å inwards, and its 2 nearest Li (at first 2.75 Å away) move about 0.2 Å outwards.", "The study in r²SCAN has these doubts, which the hybrid hasn't tested. A separate search, for the crystal's doping limits, found this defect lower, with a formation energy at the valence-band top of 2.29 eV at a charge of −1, though perhaps on another site. So a stable charge or a level may be missing or wrong here.", "The charge 0 is stable by only 0.07 eV, which is within this method's error, so it may not be stable at all."]}, "run_times": {"this_property": ["Our DFT code, r²SCAN single point (24 atoms, 16 k-points): 22 s on 4 vCPUs (AMD EPYC).", "Our DFT code, r²SCAN single point (24 atoms, 72 k-points): 12 s on 16 vCPUs (AMD EPYC).", "Our DFT code, r²SCAN single point with band energies (24 atoms, 16 k-points, bands at 31 k-points): 12 s on 16 vCPUs (AMD EPYC).", "Our DFT code, r²SCAN single point with band energies, 3 runs (24 atoms, 16 k-points): from 27 s (bands at 9 k-points) to 31 s (bands at 5 k-points) on 4 vCPUs (AMD EPYC), summing to 86 s.", "Our DFT code, HSE06 single point with band energies (24 atoms, 45 k-points, bands at 1 k-point): 5.1 min on 32 vCPUs (AMD EPYC).", "Our DFT code, r²SCAN single point with band energies (24 atoms, 45 k-points, bands at 4 k-points): 12 s on 16 vCPUs (AMD EPYC).", "Our DFT code, r²SCAN DFPT Γ-point phonons, permittivity and Born charges with their ground state (24 atoms, 45 k-points, further k-points of its own for the field's response): 2.9 min on 16 vCPUs (AMD EPYC).", "pydefect, finite-size charge corrections, 18 runs: 1 to 2 s each on 4 vCPUs, summing to 33 s.", "Its runs, timed or not, include those on the perfect crystal, and the semilocal search for the defect's structures."]}}